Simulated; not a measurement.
{"formula": "GaAlAs2", "space_group": "P-4m2", "property": "vacancy", "of": {"defect": "Al vacancy", "charge": 0}, "method": {"name": "r²SCAN supercell, relaxed in a fixed cell", "program": "dft", "known_error": "In 25 pure metals the vacancy's energy was 0.3 eV from the measured one on average and up to 1.1 eV off, and five vacancies other than O's in compounds with a gap were 0.2 to 1.1 eV too low; no alloy or metallic compound was checked, and of magnetic compounds only two oxides, whose O vacancies were 0.3 and 0.9 eV too high."}, "notes": ["It is in a supercell of 64 atoms that repeats every 11.4 Å.", "In the compound the chemical potential of Al is at most its element's, and wherever it is lower, the vacancy costs less by as much.", "The search can miss a lower form, in which a neighbouring anion moves into the empty site. Our studies of charges, which also began from that form, put 8 of 47 such vacancies 0.3 to 1.2 eV lower when neutral.", "Only the neutral defect was calculated, though in a crystal with a gap a charged one may cost less.", "The remaining notes are on the crystal's structure and ground state.", "The gap in r²SCAN is typically 20 to 30% too narrow, by our tests."], "caution": "Some of these results are doubtful; see the notes after them.", "structure": {"cell": {"a": 4.013, "c": 5.668}, "sites": [["Ga", "1a", 0, 0, 0], ["Al", "1c", 0.5, 0.5, 0.5], ["As", "2g", 0, 0.5, 0.2507]], "relaxed_in": "r²SCAN", "starting_structure": "an ordered model of a disordered alloy, made by putting other elements into a structure from the Materials Project or the Crystallography Open Database and relaxing it with the learned potential PET-OMat"}, "values": {"formation_energy_with_its_atom_put_in_its_element_eV": 4.43, "the_same_with_no_atom_moved_eV": 4.49, "element_as": "fcc Al (space group Fm-3m)", "change_of_net_moment_muB": null}, "ground_state": {"method": "r²SCAN", "program": "dft", "energy_above_hull_meV_per_atom": 4, "magnetic_order": "none"}, "notes_on_the_results": {"notes": ["Relaxing moves the nearest atoms: 4 As by 0.16 Å inwards.", "It has a moment of 2.72 μB. This cell's electrons don't divide between the spins in whole numbers, as a lone defect's would, so its moment is unsure. The crystal's gap in r²SCAN is 1.47 eV, and the vacancy leaves 3.0 empty states about 0.3 eV above the valence band.", "A learned potential (PET-OMat) gave DFT its first guess, and found no other low minimum by pushing the atoms around this vacancy. Two further starting structures for DFT had a new bond between two of the vacancy's anions. Those gave no clearly lower form."]}, "run_times": {"this_property": ["The learned potential PET-OMat, relaxations of a supercell with a vacancy (63 atoms, 1 defect position): 31 s on 16 vCPUs (Intel Xeon).", "r²SCAN relaxation in a fixed cell, 7 runs (9 k-points): from 29 s (64 atoms, 4 steps) to 1.9 min (63 atoms, spin-polarised, 4 steps) on 16 vCPUs (AMD EPYC), summing to 8.6 min.", "r²SCAN single point, 8 runs (63 atoms, spin-polarised): from 29 s to 77 s (both of those: 9 k-points) on 16 vCPUs (AMD EPYC), summing to 7.0 min.", "r²SCAN single point, 2 runs (4 atoms): 5 s (144 k-points) and 8 s (256 k-points) on 4 vCPUs.", "Together these used 4.3 vCPU-hours.", "Its runs, timed or not, include those on the perfect crystal, but not any shared ones behind its element's energy."]}}